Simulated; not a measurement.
{"formula": "Er3Cu3Sb4", "space_group": "I-43d", "property": "elastic stiffness", "method": {"name": "r²SCAN, from the stresses under strains of about 1% with the atoms relaxed, at 0 K", "program": "our DFT code", "known_error": "In our tests of r²SCAN on semiconductors and insulators without moments, the bulk modulus was typically 6% from the measured one (167 crystals), and the shear modulus 4%, mostly too high (57). The strained cells have tetrahedra with Blöchl's correction."}, "notes": ["The constants are the independent ones, in Voigt's notation.", "The first three moduli are a polycrystal's, as Hill's means of Reuss's and Voigt's bounds, and they give the sound speeds and the Debye temperature. The hydrostatic bulk modulus is a single crystal's, in the limit of zero pressure. The minimum conductivity is Cahill's estimate of what vibrations alone would carry in the same solid fully disordered, at high temperature, and isn't the crystal's.", "An elastically stable crystal can still have unstable vibrations.", "With 4f held in the core, any softening from those electrons' order or their response to a strain is left out. In our tests on 19 such crystals of trivalent lanthanides, eight of them elements, the bulk modulus was typically 4% from the measured one.", "The values leave out spin–orbit coupling.", "The remaining notes are on the crystal's structure and ground state.", "Er is calculated as trivalent, with its 4f electrons held in the core, so their moment and levels are left out. Its PAW file is pslibrary's, regenerated with an added f projector that was set by agreement with VASP.", "With spin–orbit coupling a gap in r²SCAN is usually too narrow, so it needn't be nearer the real one than the gap without.", "The ground state's values with spin–orbit coupling are our DFT code's without it, plus the changes that VASP finds in r²SCAN, since our DFT code can't add it with our PAW files that hold 4f electrons in the core."], "caution": "The crystal's structure or ground state is in some doubt; see the notes after the results.", "structure": {"cell": {"a": 9.489}, "sites": [["Er", "12a", 0.375, 0, 0.25], ["Cu", "12b", 0.875, 0, 0.25], ["Sb", "16c", 0.0788, 0.0788, 0.0788]], "relaxed_in": "r²SCAN", "starting_structure": "a calculated one from the Materials Project"}, "values": {"bulk_modulus_GPa": 85.6, "shear_modulus_GPa": 56.2, "young_modulus_GPa": 138, "poisson_ratio": 0.23, "elastically_stable": true, "elastic_constants_GPa": {"C11": 162, "C12": 47.5, "C44": 55.5}, "density_g_per_cm3": 9.17, "hydrostatic_bulk_modulus_GPa": 85.6, "bulk_modulus_bounds_GPa": [85.6, 85.6], "shear_modulus_bounds_GPa": [56.2, 56.2], "universal_anisotropy_index": 0.0, "bulk_over_shear_modulus": 1.52, "young_moduli_along_x_y_z_GPa": [140, 140, 140], "linear_compressibilities_along_x_y_z_per_TPa": [3.89, 3.89, 3.89], "longitudinal_sound_speed_km_per_s": 4.18, "transverse_sound_speed_km_per_s": 2.48, "mean_sound_speed_km_per_s": 2.74, "debye_temperature_K": 294, "minimum_lattice_thermal_conductivity_W_per_m_K": 0.66}, "ground_state": {"method": "r²SCAN", "program": "our DFT code", "energy_above_hull_meV_per_atom": 0, "magnetic_order_without_4f_moments": "none"}, "notes_on_the_results": {"notes": ["The remaining notes are on the crystal's structure and ground state.", "The ground state's band edges weren't searched for again with spin–orbit coupling, so its gap with that may be too wide.", "Without spin–orbit coupling, a narrow gap in r²SCAN of a compound of Sb, Te, Hg or Tl can be too wide as well as too narrow."]}, "run_times": {"this_property": ["Our DFT code, r²SCAN relaxation in a fixed cell for the elastic constants, 2 runs (20 atoms, 9×9×9 k-mesh, 4 steps): 1.9 to 2.0 min each on 16 vCPUs (AMD EPYC)."]}}